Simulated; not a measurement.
{"formula": "Ba4SnSb4", "space_group": "P4_2/nmc", "property": "Mössbauer parameters", "of": {"nucleus": "121Sb"}, "method": {"name": "r²SCAN+rVV10", "program": "dft", "known_error": "In our tests its isomer shifts missed 16 measured ones by 0.5 mm/s on average, and its quadrupole couplings missed 83 measured ones of various elements, three of them Sb's, by 10% in the median."}, "notes": ["The parameters are for atoms at rest. Velocities are for the γ ray of 37.13 keV. The coupling is eQVzz, for the ground level's tabulated quadrupole moment Q of −543 mb (Stone, IAEA, INDC(NDS)-0833, 2021).", "The isomer shift is against InSb, from the density at the nucleus by a straight line that is fitted to the measured shifts of 16 sites. In our tests that line put InSb itself at +0.47 mm/s, and not at zero. How well it ranks similar crystals hasn't been tested.", "Spin–orbit coupling is left out, which can move the gradients at and beside Sn and Sb. In our tests it moved some heavy elements' by next to nothing, and Bi's in Bi₂Se₃ by over half.", "The remaining notes are on the crystal's structure and ground state.", "With spin–orbit coupling a gap in r²SCAN+rVV10 is usually too narrow, so it needn't be nearer the real one than the gap without."], "caution": "The crystal's structure or ground state is in some doubt; see the notes after the results.", "structure": {"origin_choice": 2, "cell": {"a": 10.052, "c": 7.316}, "sites": [["Ba", "8g", 0.25, 0.0156, 0.5587], ["Sn", "2a", 0.75, 0.25, 0.75], ["Sb", "8g", 0.25, 0.5144, 0.0378]], "relaxed_in": "r²SCAN+rVV10", "starting_structure": "a calculated one from the Alexandria database"}, "values": {"sites": {"Sb": {"isomer_shift_mm_per_s": 0.56, "quadrupole_coupling_mm_per_s": -16.21, "Vzz_1e21_V_per_m2": 37.0, "asymmetry": 0.24, "Vzz_axis": "towards a neighbouring Sn"}}}, "ground_state": {"method": "r²SCAN+rVV10", "program": "dft", "energy_above_hull_meV_per_atom": 16, "magnetic_order": "none"}, "notes_on_the_results": {"notes": ["By Löwdin's projections, Sb's valence shell holds 1.57 s and 3.87 p electrons, of which the p orbital along the axis of Vzz holds 1.00 electrons, and the two across it 1.44 each on average. These counts move charge from anions to cations, so they compare only between sites with like neighbours, and to about 0.03 electron. In our tests such counts followed large changes of a gradient, but not always those of about 10%. In a few test crystals an s electron was worth about −19 mm/s of shift, and a p electron +1.", "The remaining notes are on the crystal's structure and ground state.", "In r²SCAN+rVV10, a gap as narrow as this crystal's is often half the real one, or less."]}, "run_times": {"this_property": ["r²SCAN+rVV10 single point with electric field gradients (18 atoms, 54 k-points): 42 s on 4 vCPUs (AMD EPYC).", "r²SCAN+rVV10 single point (18 atoms, 54 k-points): 58 s on 4 vCPUs (AMD EPYC).", "Together these used 6.7 vCPU-minutes."]}}